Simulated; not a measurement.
{"formula": "MgZnGa5", "space_group": "P4/mmm", "property": "relaxed structure and formation energy", "method": {"name": "r²SCAN", "program": "dft", "known_error": "On alloys and other crystals with few anions or none in our tests, it missed measured formation enthalpies by 0.05 eV per atom and volumes by 1.5% on average. Its competing phases and elements may have used any of our builds. Put on one zero, their energies agreed within 0.13 meV per atom in nine of ten, but about one magnetic run in fifty ended in another state."}, "notes": ["The hull is built from a list of measured and predicted phases of these elements, in the same method. Most of those were relaxed by a learned potential and then loosely by DFT, which in a few left the potential's cell as it was.", "The states at the Fermi level are averaged over about 0.1 eV.", "A label such as Ga1 counts that element's sites, in the structure's order.", "The formation energy is relative to hcp Mg, hcp Zn and α-Ga.", "Our list of phases has no other structure of this formula, so none was compared."], "caution": "Some of these results are doubtful; see the notes after them.", "structure": {"cell": {"a": 4.066, "c": 7.613}, "sites": [["Mg", "1a", 0, 0, 0], ["Zn", "1b", 0, 0, 0.5], ["Ga", "1c", 0.5, 0.5, 0], ["Ga", "4i", 0, 0.5, 0.28]], "relaxed_in": "r²SCAN", "before_relaxation": {"source": "a calculated one from the Alexandria database", "space_group": "P4/mmm", "cell": {"a": 4.534, "c": 6.531}, "sites": [["Mg", "1a", 0, 0, 0], ["Zn", "1b", 0, 0, 0.5], ["Ga", "1c", 0.5, 0.5, 0], ["Ga", "4i", 0, 0.5, 0.2791]]}}, "values": {"formation_energy_eV_per_atom": 0.035, "energy_above_hull_meV_per_atom": 105, "cohesive_energy_eV_per_atom": 2.45, "band_gap_eV": 0.0, "states_at_fermi_level_per_eV_per_atom": 0.36, "unenhanced_sommerfeld_coefficient_mJ_per_K2_per_mol_of_atoms": 0.85, "density_g_per_cm3": 5.78, "volume_Å3_per_atom": 17.98, "magnetic_order": "none", "dimensions_of_bonding": 3, "is_polar": false, "nearest_neighbours_Å": {"Zn–Ga": 2.63, "Mg–Ga": 2.88}, "neighbours": {"Mg": "12 Ga (4 at 2.88 and 8 at 2.95 Å) [cuboctahedron]", "Zn": "8 Ga at 2.63 Å [cube]", "Ga1": "4 Mg at 2.88 Å and 8 Ga at 2.95 Å [cuboctahedron]", "Ga2": "2 Zn at 2.63 Å, 6 Ga (4 at 2.88 and 2 at 2.95 Å) and 2 Mg at 2.95 Å"}, "shortest_distances_of_other_pairs_Å": {"Mg–Zn": 3.81}, "lowest_mixture_of_other_formulas": [{"formula": "Ga", "share_of_atoms": 0.422}, {"formula": "Mg2Ga5", "space_group": "I4/mmm", "share_of_atoms": 0.409, "formation_energy_eV_per_atom": -0.137, "structure_is_from": "the Materials Project"}, {"formula": "Mg2Zn11", "space_group": "Pm-3", "share_of_atoms": 0.169, "formation_energy_eV_per_atom": -0.084, "structure_is_from": "the Materials Project"}], "energy_above_that_mixture_meV_per_atom": 105}, "notes_on_the_results": {"notes": ["DFT reaches this structure both by itself and after a learned potential has taken the relaxation's first steps. No distortion of lower symmetry was looked for, except any that an order of spins or orbitals brings, so the crystal may be unstable against one.", "The crystal's relaxation moved far from the starting structure.", "No moments survive from a start with parallel spins."]}, "run_times": {"relaxation_and_ground_state": ["The learned potential PET-MAD, first guess at the structure, which DFT may not use (7 atoms): 16 s on 4 vCPUs (AMD EPYC).", "r²SCAN single point, 8 runs (7 atoms): from 7 s (294 k-points, light settings) to 13 s (720 k-points) on 4 vCPUs (AMD EPYC), summing to 78 s.", "r²SCAN relaxation, 4 runs (7 atoms): from 10 s (100 k-points, 5 steps) to 21 s (294 k-points, 8 steps) on 4 vCPUs (AMD EPYC), summing to 53 s.", "r²SCAN relaxation, 2 runs (7 atoms, 720 k-points): 10 s (6 steps) and 12 s (7 steps) on 16 vCPUs (AMD EPYC).", "r²SCAN single point with band energies (7 atoms, 384 k-points, bands at 160 k-points): 14 s on 4 vCPUs (AMD EPYC).", "Together these used 17 vCPU-minutes."]}}